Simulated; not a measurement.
{"material": "amorphous SiO₂/largely crystalline HfO₂ with an oxide layer of 75% Ge and 25% Dy", "family": "dipole layers between amorphous silica and largely crystalline hafnia", "design": {"dopant": "Dy", "codopant": "Ge", "share": 75}, "added_cations_1e14_per_cm2": {"Dy": 1.81, "Ge": 5.44}, "method": "Learned potentials made this structure. NEP89 quenched the two films, and PET-MAD relaxed them, and then, with every mass set to 25 u, melted the middle of the stack at 5000 K, held it at 3200 K for 4.5 ps, cooled it to 1400 K in 9 ps and then to 100 K, and relaxed it. r²SCAN in our DFT code at 500 eV (PAW, Γ point, dipole correction) then relaxed it for up to 12 steps, towards 0.12 eV/Å. Atoms tagged 0 stayed where the potentials put them, and those tagged 2 moved as one body. The undoped stacks' and crystalline oxides' values were calculated beforehand in our DFT code, with the same PAW files. A threshold shift is the vacuum step of a blank, which is the same stack with a layer of HfO₂, less this stack's. The learned potential is poor for open 4f shells, so it melted Y in place of Dy, and only the DFT relaxation tells the two apart. There Dy is trivalent, with its 4f electrons held in the core, so their levels are left out of the gap.", "check_against_measurements": "This method missed its check: for six elements, differences between mean shifts were 0.32 V off, where 0.25 was allowed and predicting no change gives 0.44. That supports a large change's direction, and not its size. The other quantities are unchecked. Measured with Dy alone, in other stacks: about −0.25 V from a 1 nm cap, of which an unknown share reached the interface (Van Elshocht et al., Journal of Vacuum Science and Technology B 27, 209, 2009). No measured shift was compared for Ge.", "limits": "There is no silicon channel, gate metal or fixed charge, and the layer was put at the interface by hand. The potentials have no explicit long-range electrostatics. PET-MAD's energies favour large dipoles more than r²SCAN's do, so it probably exaggerates differences between layers. The slab's free faces can set its gap. The melt's height is fixed by an assumed volume for each oxide, which the added thickness mostly repeats.", "note": "This is one small glass. Its step scatters from glass to glass by 0.6 to 1.2 V, depending on the layer, so only the mean of many is a prediction. A state's shares are as our DFT code divides it among the atoms, and another division would give other shares.", "caution": "Some of these results are doubtful; see the notes after them.", "zero_of_the_shifts": "The blank only adds HfO₂ to HfO₂, which should shift nothing, yet its vacuum step lies 0.26 ± 0.05 V from that of the stack with no layer, for an unknown cause. So the zero of these shifts is unsure by about that much, and those from the blank were mostly more negative than the measured ones. This layer's mean shift is negative from the blank and positive from the stack with no layer, so the calculation doesn't show which way it moves a threshold.", "threshold_shift_of_all_cells_V": {"mean": -0.14, "standard_error": 0.072, "cells": 127, "mean_from_the_stack_with_no_layer": 0.128}, "r2SCAN": {"vacuum_step_hafnia_less_silica_eV": -1.03, "slab_gap_eV": 4.3, "highest_filled_state_shares": {"O": 0.96, "Si": 0.0, "Hf": 0.04, "Ge": 0.0, "Dy": 0.0}, "lowest_empty_state_shares": {"O": 0.58, "Si": 0.03, "Hf": 0.18, "Ge": 0.19, "Dy": 0.02}, "threshold_shift_V": -0.969, "largest_force_left_eV_per_angstrom": 0.088, "dopants": {"Dy": {"effective_coordination_number": 4.78, "oxygen_bond_angstrom": 2.241, "share_of_its_oxygens_on_Si": 0.33, "share_of_its_oxygens_on_Hf": 0.22}, "Ge": {"effective_coordination_number": 3.94, "oxygen_bond_angstrom": 1.753, "share_of_its_oxygens_on_Si": 0.25, "share_of_its_oxygens_on_Hf": 0.35}}, "Si_O_Si_bridges": 45, "oxygens_on_one_Si": 6, "O_O_bonds": 0}, "HSE06_on_that_structure": {"vacuum_step_hafnia_less_silica_eV": -1.115, "slab_gap_eV": 5.408}, "structure_from_the_learned_potentials": {"cell_angstrom": [10.5, 10.5, 29.0], "elements": "O O O O Si O O Si O O O Si O O Si O O Si O O O O O O O O O O Si O Si O Si O O Si O Si O O O O Si O Si O O Si O O Si Si Si O O Si O O O O O Si Si O Si Si O Si Si Si O O O O O O O O O O O Hf Hf O Hf Hf O O O O O O O O O O O O O Hf O Hf O Hf O O O Hf O O O O Hf O O O O O Hf O Hf O Hf Hf Hf Hf Hf Hf Hf Hf O O O Hf Hf O O Hf O O O Hf O Hf O O O O Ge Ge O O O Dy O O O Ge O O Dy O O Ge O Ge Ge", "tags": "10111101010011110011001101001001100010001001010101010111000000010100100111211111222121211122212122222212121112221111221211211111212212222222111211111111111111111111111", "positions_angstrom": [[1.104, 2.089, 9.664], [8.316, 8.392, 5.406], [5.538, 8.897, 13.144], [2.23, 0.949, 11.712], [1.55, 2.346, 11.198], [4.218, 4.915, 9.485], [6.318, 6.711, 5.227], [4.134, 3.652, 10.531], [1.421, 1.264, 5.481], [6.496, 0.623, 10.228], [6.534, 1.057, 5.906], [5.37, 5.598, 5.919], [4.132, 9.94, 10.129], [3.056, 4.78, 13.852], [9.382, 9.337, 12.628], [0.195, 2.71, 12.056], [9.181, 1.003, 5.547], [1.27, 0.757, 8.778], [8.061, 2.293, 11.55], [9.019, 4.409, 12.86], [0.269, 9.429, 5.682], [5.67, 9.144, 5.714], [9.536, 7.837, 11.961], [3.324, 7.489, 9.057], [2.613, 5.385, 7.522], [7.179, 7.097, 11.817], [7.86, 4.992, 8.083], [8.038, 2.604, 7.264], [5.696, 7.476, 12.41], [3.978, 0.631, 5.682], [2.709, 4.539, 6.138], [9.054, 6.268, 9.929], [3.67, 8.399, 10.38], [3.137, 3.019, 6.435], [5.168, 0.045, 7.979], [8.206, 8.943, 8.306], [1.13, 10.006, 9.783], [0.126, 0.5, 6.065], [1.202, 4.577, 5.546], [2.591, 0.856, 7.851], [5.034, 3.954, 11.873], [9.595, 8.329, 7.727], [6.825, 8.054, 5.988], [4.775, 7.488, 11.092], [2.78, 1.459, 6.35], [4.494, 2.19, 9.788], [8.992, 4.563, 5.744], [8.425, 7.417, 10.829], [10.44, 6.802, 5.753], [2.619, 3.537, 11.135], [10.389, 5.257, 6.226], [1.56, 9.998, 11.373], [3.793, 6.082, 8.363], [0.326, 9.98, 12.403], [9.439, 3.82, 10.055], [7.2, 0.944, 11.66], [3.939, 5.173, 5.25], [8.042, 10.459, 7.74], [7.034, 8.044, 7.617], [0.086, 0.824, 7.677], [4.993, 6.322, 7.319], [9.786, 8.22, 6.112], [7.77, 4.099, 6.734], [8.123, 8.702, 9.882], [9.235, 4.966, 8.953], [5.045, 0.642, 9.506], [6.305, 4.276, 6.075], [5.329, 0.082, 6.356], [9.227, 3.406, 11.614], [7.97, 1.132, 6.629], [10.423, 5.112, 7.861], [2.45, 8.648, 11.453], [2.142, 6.837, 19.657], [10.136, 3.481, 20.16], [5.93, 6.997, 23.719], [2.454, 8.901, 17.864], [7.328, 10.476, 19.985], [10.307, 5.101, 18.101], [2.816, 1.431, 17.047], [7.773, 5.55, 18.522], [8.693, 1.746, 21.956], [1.973, 8.742, 23.345], [4.559, 10.494, 22.246], [5.547, 4.481, 17.53], [9.807, 3.496, 22.246], [6.103, 5.11, 19.565], [5.971, 5.24, 21.763], [7.363, 3.468, 19.878], [10.077, 6.907, 20.073], [5.321, 6.938, 20.008], [8.372, 6.992, 23.771], [3.12, 10.493, 23.77], [3.444, 5.244, 21.957], [8.205, 3.652, 16.388], [0.68, 6.995, 23.717], [2.142, 3.427, 19.234], [5.93, 3.493, 23.72], [0.722, 8.742, 21.76], [3.121, 3.493, 23.773], [1.972, 5.243, 23.345], [8.372, 10.493, 23.769], [7.225, 8.742, 23.346], [1.581, 2.271, 14.646], [1.973, 1.741, 23.345], [9.899, 7.254, 16.255], [0.721, 5.244, 21.759], [10.13, 0.05, 20.135], [1.312, 8.656, 19.688], [10.213, 1.839, 18.124], [3.444, 1.745, 21.956], [8.695, 8.743, 21.956], [8.692, 5.244, 21.955], [9.19, 6.943, 18.152], [7.894, 8.438, 18.64], [2.175, 0.135, 19.678], [7.749, 1.648, 18.224], [8.371, 3.495, 23.773], [5.971, 1.735, 21.763], [1.115, 8.444, 16.424], [0.72, 1.734, 21.761], [3.732, 3.306, 17.93], [9.105, 10.074, 16.622], [7.223, 1.742, 23.347], [6.139, 8.798, 19.59], [3.76, 10.447, 18.308], [1.002, 5.221, 19.68], [0.913, 1.759, 19.669], [8.823, 3.457, 18.393], [4.558, 3.495, 22.249], [6.296, 1.706, 19.659], [3.121, 6.993, 23.77], [5.972, 8.741, 21.763], [4.733, 3.601, 19.936], [9.809, 10.494, 22.244], [7.224, 5.243, 23.347], [3.444, 8.743, 21.956], [0.68, 3.495, 23.715], [4.559, 6.995, 22.246], [5.931, 10.494, 23.719], [0.68, 10.494, 23.717], [4.95, 1.683, 18.16], [8.839, 10.44, 18.56], [6.598, 10.287, 15.3], [9.809, 6.994, 22.244], [4.788, 10.469, 20.138], [5.198, 9.192, 17.942], [2.161, 7.018, 15.558], [10.481, 8.706, 18.241], [2.105, 5.299, 15.26], [6.697, 4.564, 16.069], [3.935, 0.431, 14.592], [0.411, 5.025, 14.83], [8.968, 8.929, 14.15], [10.089, 2.973, 14.498], [5.322, 6.31, 13.434], [8.902, 1.231, 14.28], [6.039, 1.085, 12.786], [5.468, 10.439, 13.982], [7.382, 6.05, 15.49], [2.765, 4.425, 16.631], [9.141, 6.411, 14.378], [5.654, 3.866, 14.786], [8.195, 10.204, 11.994], [8.343, 10.371, 15.142], [1.429, 10.034, 15.356], [4.756, 4.661, 13.488], [2.418, 0.969, 15.348]]}, "structure_after_r2SCAN": {"cell_angstrom": [10.5, 10.5, 29.0], "elements": "O O O O Si O O Si O O O Si O O Si O O Si O O O O O O O O O O Si O Si O Si O O Si O Si O O O O Si O Si O O Si O O Si Si Si O O Si O O O O O Si Si O Si Si O Si Si Si O O O O O O O O O O O Hf Hf O Hf Hf O O O O O O O O O O O O O Hf O Hf O Hf O O O Hf O O O O Hf O O O O O Hf O Hf O Hf Hf Hf Hf Hf Hf Hf Hf O O O Hf Hf O O Hf O O O Hf O Hf O O O O Ge Ge O O O Dy O O O Ge O O Dy O O Ge O Ge Ge", "tags": "10111101010011110011001101001001100010001001010101010111000000010100100111211111222121211122212122222212121112221111221211211111212212222222111211111111111111111111111", "positions_angstrom": [[1.17, 2.098, 9.652], [8.316, 8.392, 5.406], [5.678, 8.783, 13.273], [2.402, 0.942, 11.646], [1.71, 2.338, 11.158], [4.276, 4.901, 9.432], [6.318, 6.711, 5.227], [4.276, 3.624, 10.449], [1.421, 1.264, 5.481], [6.629, 0.681, 10.17], [6.534, 1.057, 5.906], [5.37, 5.598, 5.919], [4.32, 9.906, 10.176], [3.502, 4.344, 13.738], [9.567, 9.322, 12.511], [0.355, 2.686, 12.014], [9.181, 1.003, 5.547], [1.27, 0.757, 8.778], [8.215, 2.265, 11.574], [9.219, 4.398, 12.808], [0.269, 9.429, 5.682], [5.67, 9.144, 5.714], [9.77, 7.878, 11.741], [3.413, 7.479, 9.112], [2.613, 5.385, 7.522], [7.382, 7.11, 11.89], [7.86, 4.992, 8.083], [8.038, 2.604, 7.264], [5.875, 7.409, 12.465], [3.978, 0.631, 5.682], [2.709, 4.539, 6.138], [9.073, 6.26, 9.899], [3.841, 8.373, 10.422], [3.137, 3.019, 6.435], [5.168, 0.045, 7.979], [8.206, 8.943, 8.306], [1.198, 10.002, 9.783], [0.126, 0.5, 6.065], [1.202, 4.577, 5.546], [2.591, 0.856, 7.851], [5.328, 3.866, 11.679], [9.595, 8.329, 7.727], [6.825, 8.054, 5.988], [4.958, 7.475, 11.134], [2.78, 1.459, 6.35], [4.568, 2.165, 9.697], [8.992, 4.563, 5.744], [8.521, 7.436, 10.795], [10.44, 6.802, 5.753], [2.782, 3.522, 11.101], [10.389, 5.257, 6.226], [1.716, 9.99, 11.347], [3.793, 6.082, 8.363], [0.511, 9.983, 12.401], [9.498, 3.808, 10.026], [7.363, 0.911, 11.604], [3.939, 5.173, 5.25], [8.042, 10.459, 7.74], [7.034, 8.044, 7.617], [0.086, 0.824, 7.677], [4.993, 6.322, 7.319], [9.786, 8.22, 6.112], [7.77, 4.099, 6.734], [8.082, 8.681, 9.865], [9.235, 4.966, 8.953], [5.152, 0.634, 9.5], [6.305, 4.276, 6.075], [5.329, 0.082, 6.356], [9.378, 3.373, 11.584], [7.97, 1.132, 6.629], [10.423, 5.112, 7.861], [2.601, 8.643, 11.456], [2.847, 6.526, 19.26], [10.85, 3.143, 19.803], [6.711, 6.658, 23.371], [3.107, 8.649, 17.503], [8.025, 10.17, 19.64], [10.986, 4.779, 17.747], [3.152, 1.227, 17.084], [8.473, 5.216, 18.25], [9.473, 1.406, 21.609], [2.753, 8.403, 22.998], [5.34, 10.154, 21.898], [6.173, 4.206, 17.251], [10.587, 3.156, 21.898], [6.81, 4.792, 19.264], [6.752, 4.901, 21.415], [8.056, 3.132, 19.574], [10.798, 6.574, 19.73], [6.025, 6.612, 19.696], [9.153, 6.652, 23.424], [3.901, 10.154, 23.422], [4.224, 4.904, 21.61], [8.789, 3.404, 16.092], [1.46, 6.656, 23.37], [2.861, 3.149, 19.059], [6.711, 3.154, 23.373], [1.503, 8.402, 21.413], [3.901, 3.154, 23.426], [2.753, 4.904, 22.998], [9.152, 10.153, 23.422], [8.005, 8.403, 22.999], [1.84, 2.128, 14.696], [2.754, 1.402, 22.998], [10.507, 7.035, 15.941], [1.502, 4.904, 21.412], [10.898, -0.294, 19.796], [2.017, 8.346, 19.349], [10.862, 1.491, 17.826], [4.224, 1.405, 21.609], [9.475, 8.403, 21.609], [9.473, 4.905, 21.608], [9.866, 6.627, 17.834], [8.581, 8.1, 18.341], [2.93, -0.232, 19.435], [8.405, 1.355, 17.874], [9.152, 3.155, 23.425], [6.751, 1.396, 21.416], [1.743, 8.178, 16.114], [1.501, 1.395, 21.414], [4.358, 3.034, 17.684], [9.673, 9.79, 16.351], [8.004, 1.402, 23.0], [6.835, 8.466, 19.243], [4.447, 10.138, 17.999], [1.708, 4.917, 19.324], [1.681, 1.415, 19.286], [9.504, 3.146, 18.134], [5.338, 3.155, 21.902], [6.958, 1.39, 19.285], [3.901, 6.653, 23.423], [6.752, 8.402, 21.415], [5.465, 3.243, 19.618], [10.59, 10.155, 21.896], [8.004, 4.904, 23.0], [4.224, 8.404, 21.608], [1.461, 3.156, 23.368], [5.339, 6.656, 21.899], [6.711, 10.155, 23.371], [1.46, 10.154, 23.37], [5.569, 1.383, 17.766], [9.537, 10.142, 18.284], [6.984, 10.22, 15.277], [10.59, 6.654, 21.896], [5.523, 10.164, 19.779], [5.85, 8.836, 17.618], [2.75, 6.72, 15.269], [11.149, 8.398, 17.922], [2.55, 4.991, 15.082], [7.28, 4.343, 15.808], [4.394, 0.49, 14.836], [0.869, 4.834, 14.559], [9.133, 8.766, 13.969], [10.358, 2.838, 14.43], [5.536, 6.169, 13.408], [9.249, 1.029, 14.098], [6.218, 0.957, 12.746], [5.782, 10.356, 14.03], [7.935, 5.875, 15.354], [3.278, 4.192, 16.486], [9.592, 6.294, 14.123], [6.264, 3.672, 14.493], [8.381, 10.175, 11.858], [8.711, 10.212, 15.032], [1.926, 9.826, 15.103], [5.179, 4.464, 13.346], [2.726, 0.849, 15.357]]}, "notes_on_the_results": {"known_limit": "Where our DFT code holds a lanthanide's 4f shell in the core, it uses pslibrary's PAW files with an added f projector. That projector was set by agreement with VASP, so a repeat in VASP isn't wholly independent. "}, "run_times": ["melt and quench of 2 cells with the learned potential PET-MAD, 64 runs (167 atoms): 2,056 to 4,812 s each on 4 vCPUs (AMD EPYC, Intel Xeon).", "r²SCAN relaxation in our DFT code, 127 runs (167 atoms): 103 to 2,742 s each on 16 vCPUs (AMD EPYC, Intel Xeon).", "HSE06 single point in our DFT code, 4 runs (167 atoms): 572 to 2,752 s each on 16 vCPUs (AMD EPYC, Intel Xeon)."]}